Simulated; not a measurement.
{"series": "added X (8.0 per nm², or 1 for each (1×1) cell of the unreconstructed face), on bare RuAl(110)", "what_changes": "the halogen X", "about": "These values are gathered from the members' own records, and the series may have further members that aren't given here. A pair of members is compared in the methods that have both. The methods disagree on it if two put it in opposite orders, each by more than any stated margin, and it's otherwise too close to tell if one is within that margin. Signs are counted likewise. A percentage is null where the mean size is within the margin. Agreement between methods doesn't show that they're right.", "quantities": [{"quantity": "the mean energy of 1/2 X₂(g) → X(surface), in eV", "methods_and_checks": ["r²SCAN+rVV10, on the lowest structures that a search on learned potentials and DFT's relaxations found. A mean or a change counts from the starting surface. RPBE and rev-vdW-DF2 are single points on the r²SCAN+rVV10 structures and lattice, and of those only rev-vdW-DF2 has dispersion. The cell keeps the untreated lattice, so a modified layer can be strained. Energies have no zero-point, thermal or spin–orbit terms, and none is a barrier. Against measurements, r²SCAN+rVV10 overbound atoms on metals by a mean 12% of their bonds (28% for halogens), where RPBE erred by 5%, and its shifts of levels were off by 38%. Both missed our marks."], "members": [{"member": "F", "note": "Back bonds broken in the cell: 28. Added atoms that lie beneath a neighbour: 0. Atoms other than H, N, O, S and halogens that lie over 1.2 Å from the starting places that they best match: 4 Al (up to 2.5 Å; 4 lifted by over 1.5 Å, and at most 1.7) and 4 Ru (up to 2.4 Å). With so many moved, another matching of the atoms could give far fewer broken and new bonds. New bonds among the surface's own atoms: 16 Ru–Ru. Its own record lists a doubt.", "r²SCAN+rVV10": -4.26, "RPBE": -3.7, "rev-vdW-DF2": -4.09}, {"member": "Cl", "note": "The added atoms lie on the surface, and break none of its back bonds. Its own record lists a doubt.", "r²SCAN+rVV10": -2.49, "RPBE": -1.7, "rev-vdW-DF2": -2.19}, {"member": "Br", "note": "The added atoms lie on the surface, and break none of its back bonds. Its own record lists a doubt.", "r²SCAN+rVV10": -2.25, "RPBE": -1.42, "rev-vdW-DF2": -1.97}, {"member": "I", "note": "The added atoms lie on the surface, and break none of its back bonds. Its own record lists a doubt.", "r²SCAN+rVV10": -1.87, "RPBE": -1.0, "rev-vdW-DF2": -1.66}], "agreement": {"margin": 0.03, "all methods": {"on_each_member's_sign": {"agree": 4, "disagree": 0}, "on_each_pair's_order": {"agree": 6, "disagree": 0}}, "RPBE against r²SCAN+rVV10": {"on_each_member's_sign": {"agree": 4, "disagree": 0}, "on_each_pair's_order": {"agree": 6, "disagree": 0}, "mean_difference": 0.762, "mean_absolute_difference_as_percent_of_the_mean_size": 28.1, "mean_absolute_difference_in_changes_between_members_as_percent_of_their_mean_size": 13.1}, "rev-vdW-DF2 against r²SCAN+rVV10": {"on_each_member's_sign": {"agree": 4, "disagree": 0}, "on_each_pair's_order": {"agree": 6, "disagree": 0}, "mean_difference": 0.24, "mean_absolute_difference_as_percent_of_the_mean_size": 8.8, "mean_absolute_difference_in_changes_between_members_as_percent_of_their_mean_size": 6.2}}}, {"quantity": "the change of the work function, in eV", "methods_and_checks": [{"for": ["F"], "about": "r²SCAN+rVV10, on the lowest structures that a search on learned potentials and DFT's relaxations found. A mean or a change counts from the starting surface. RPBE and rev-vdW-DF2 are single points on the r²SCAN+rVV10 structures and lattice, and of those only rev-vdW-DF2 has dispersion. The cell keeps the untreated lattice, so a modified layer can be strained. Energies have no zero-point, thermal or spin–orbit terms, and none is a barrier. Against measurements, r²SCAN+rVV10 overbound atoms on metals by a mean 12% of their bonds (28% for halogens), where RPBE erred by 5%, and its shifts of levels were off by 38%. Both missed our marks. A rebuilt layer's shift of levels depends on the structure that its search ended in, which all the methods share. In 76 such layers a second search moved it by a mean 22% (0.24 eV) in r²SCAN+rVV10, and by up to 2 eV, with a change of sign. It moved 78 plain overlayers' shifts by a mean 4%, and seven of those by 0.05 to 0.5 eV."}, {"for": ["Cl", "Br", "I"], "about": "r²SCAN+rVV10, on the lowest structures that a search on learned potentials and DFT's relaxations found. A mean or a change counts from the starting surface. RPBE and rev-vdW-DF2 are single points on the r²SCAN+rVV10 structures and lattice, and of those only rev-vdW-DF2 has dispersion. The cell keeps the untreated lattice, so a modified layer can be strained. Energies have no zero-point, thermal or spin–orbit terms, and none is a barrier. Against measurements, r²SCAN+rVV10 overbound atoms on metals by a mean 12% of their bonds (28% for halogens), where RPBE erred by 5%, and its shifts of levels were off by 38%. Both missed our marks."}], "members": [{"member": "F", "note": "Its own record lists a doubt.", "r²SCAN+rVV10": -0.41, "RPBE": -0.33, "rev-vdW-DF2": -0.33}, {"member": "Cl", "note": "Its own record lists a doubt.", "r²SCAN+rVV10": 0.11, "RPBE": 0.13, "rev-vdW-DF2": 0.09}, {"member": "Br", "note": "Its own record lists a doubt.", "r²SCAN+rVV10": -0.18, "RPBE": -0.2, "rev-vdW-DF2": -0.23}, {"member": "I", "note": "Its own record lists a doubt.", "r²SCAN+rVV10": -0.68, "RPBE": -0.68, "rev-vdW-DF2": -0.69}], "agreement": {"margin": 0.03, "all methods": {"on_each_member's_sign": {"agree": 4, "disagree": 0}, "on_each_pair's_order": {"agree": 6, "disagree": 0}}, "RPBE against r²SCAN+rVV10": {"on_each_member's_sign": {"agree": 4, "disagree": 0}, "on_each_pair's_order": {"agree": 6, "disagree": 0}, "mean_difference": 0.02, "mean_absolute_difference_as_percent_of_the_mean_size": 8.7, "mean_absolute_difference_in_changes_between_members_as_percent_of_their_mean_size": 12.3}, "rev-vdW-DF2 against r²SCAN+rVV10": {"on_each_member's_sign": {"agree": 4, "disagree": 0}, "on_each_pair's_order": {"agree": 6, "disagree": 0}, "mean_difference": 0.0, "mean_absolute_difference_as_percent_of_the_mean_size": 11.6, "mean_absolute_difference_in_changes_between_members_as_percent_of_their_mean_size": 15.4}}}, {"quantity": "the energy to take off AlX₃(g), in eV", "methods_and_checks": ["r²SCAN+rVV10. Each value is one local removal from the lowest structure that a search found, with ligands from within 5 Å. What stays behind was only relaxed, so a value is an upper bound, and can jump by several eV between members with the atom that was within reach and how well its hole heals. All the methods share those structures, so their agreement doesn't make such a jump a trend in etching. None has been checked against a measurement. RPBE and rev-vdW-DF2 are single points on the r²SCAN+rVV10 structures and lattice, and of those only rev-vdW-DF2 has dispersion. The cell keeps the untreated lattice, so a modified layer can be strained. Energies have no zero-point, thermal or spin–orbit terms, and none is a barrier."], "members": [{"member": "F", "note": "Bonds cut: 3 Al–F and 2 Al–Ru. It had 3 of its 3 ligands already. Its own record lists a doubt.", "r²SCAN+rVV10": 4.22, "RPBE": 2.89, "rev-vdW-DF2": 3.76}, {"member": "Cl", "note": "Bonds cut: 6 Al–Ru, 6 Ru–Cl and 2 Al–Cl. It had 1 of its 3 ligands, and took 2 from other atoms. Its own record lists a doubt.", "r²SCAN+rVV10": 4.43, "RPBE": 1.91, "rev-vdW-DF2": 3.72}, {"member": "Br", "note": "Bonds cut: 6 Al–Ru, 6 Ru–Br and 2 Al–Br. It had 1 of its 3 ligands, and took 2 from other atoms. Its own record lists a doubt.", "r²SCAN+rVV10": 4.75, "RPBE": 1.97, "rev-vdW-DF2": 4.08}, {"member": "I", "note": "Bonds cut: 6 Al–Ru, 6 Ru–I and 2 Al–I. It had 1 of its 3 ligands, and took 2 from other atoms. Its own record lists a doubt.", "r²SCAN+rVV10": 4.25, "RPBE": 1.06, "rev-vdW-DF2": 3.81}], "agreement": {"margin": 0.03, "all methods": {"on_each_member's_sign": {"agree": 4, "disagree": 0}, "on_each_pair's_order": {"agree": 2, "disagree": 4}}, "RPBE against r²SCAN+rVV10": {"on_each_member's_sign": {"agree": 4, "disagree": 0}, "on_each_pair's_order": {"agree": 3, "disagree": 2, "too_close_to_tell": 1}, "mean_difference": -2.46, "mean_absolute_difference_as_percent_of_the_mean_size": 55.6, "mean_absolute_difference_in_changes_between_members_as_percent_of_their_mean_size": 329.9}, "rev-vdW-DF2 against r²SCAN+rVV10": {"on_each_member's_sign": {"agree": 4, "disagree": 0}, "on_each_pair's_order": {"agree": 3, "disagree": 2, "too_close_to_tell": 1}, "mean_difference": -0.57, "mean_absolute_difference_as_percent_of_the_mean_size": 12.9, "mean_absolute_difference_in_changes_between_members_as_percent_of_their_mean_size": 57.6}}}, {"quantity": "the energy to take off Ru(g), in eV", "methods_and_checks": ["r²SCAN+rVV10. Each value is one local removal from the lowest structure that a search found, with ligands from within 5 Å. What stays behind was only relaxed, so a value is an upper bound, and can jump by several eV between members with the atom that was within reach and how well its hole heals. All the methods share those structures, so their agreement doesn't make such a jump a trend in etching. None has been checked against a measurement. RPBE and rev-vdW-DF2 are single points on the r²SCAN+rVV10 structures and lattice, and of those only rev-vdW-DF2 has dispersion. The cell keeps the untreated lattice, so a modified layer can be strained. Energies have no zero-point, thermal or spin–orbit terms, and none is a barrier."], "members": [{"member": "Cl", "note": "Bonds cut: 6 Al–Ru and 2 Ru–Cl. Its own record lists a doubt.", "r²SCAN+rVV10": 6.75, "RPBE": 5.83, "rev-vdW-DF2": 7.02}, {"member": "Br", "note": "Bonds cut: 6 Al–Ru and 2 Ru–Br. Its own record lists a doubt.", "r²SCAN+rVV10": 6.92, "RPBE": 6.05, "rev-vdW-DF2": 7.21}, {"member": "I", "note": "Bonds cut: 6 Al–Ru and 2 Ru–I. Its own record lists a doubt.", "r²SCAN+rVV10": 7.23, "RPBE": 6.41, "rev-vdW-DF2": 7.59}], "agreement": {"margin": 0.03, "all methods": {"on_each_member's_sign": {"agree": 3, "disagree": 0}, "on_each_pair's_order": {"agree": 3, "disagree": 0}}, "RPBE against r²SCAN+rVV10": {"on_each_member's_sign": {"agree": 3, "disagree": 0}, "on_each_pair's_order": {"agree": 3, "disagree": 0}, "mean_difference": -0.87, "mean_absolute_difference_as_percent_of_the_mean_size": 12.5, "mean_absolute_difference_in_changes_between_members_as_percent_of_their_mean_size": 20.8}, "rev-vdW-DF2 against r²SCAN+rVV10": {"on_each_member's_sign": {"agree": 3, "disagree": 0}, "on_each_pair's_order": {"agree": 3, "disagree": 0}, "mean_difference": 0.307, "mean_absolute_difference_as_percent_of_the_mean_size": 4.4, "mean_absolute_difference_in_changes_between_members_as_percent_of_their_mean_size": 18.7}}}, {"quantity": "the energy to take off RuX₄(g), in eV", "methods_and_checks": ["r²SCAN+rVV10. Each value is one local removal from the lowest structure that a search found, with ligands from within 5 Å. What stays behind was only relaxed, so a value is an upper bound, and can jump by several eV between members with the atom that was within reach and how well its hole heals. All the methods share those structures, so their agreement doesn't make such a jump a trend in etching. None has been checked against a measurement. RPBE and rev-vdW-DF2 are single points on the r²SCAN+rVV10 structures and lattice, and of those only rev-vdW-DF2 has dispersion. The cell keeps the untreated lattice, so a modified layer can be strained. Energies have no zero-point, thermal or spin–orbit terms, and none is a barrier."], "members": [{"member": "Cl", "note": "Bonds cut: 6 Al–Ru, 6 Ru–Cl and 4 Al–Cl. It had 2 of its 4 ligands, and took 2 from other atoms. With the rest in its lowest known form it would be 8.09 eV in r²SCAN+rVV10, by a run with a doubt. Its own record lists a doubt.", "r²SCAN+rVV10": 8.49, "RPBE": 5.16, "rev-vdW-DF2": 7.47}, {"member": "Br", "note": "Bonds cut: 6 Ru–Br, 4 Al–Br and 6 Al–Ru. It had 2 of its 4 ligands, and took 2 from other atoms. With the rest in its lowest known form it would be 7.83 eV in r²SCAN+rVV10, by a run with a doubt. Its own record lists a doubt.", "r²SCAN+rVV10": 8.19, "RPBE": 4.5, "rev-vdW-DF2": 7.12}, {"member": "I", "note": "Bonds cut: 6 Al–Ru, 6 Ru–I and 4 Al–I. It had 2 of its 4 ligands, and took 2 from other atoms. With the rest in its lowest known form it would be 6.25 eV in r²SCAN+rVV10, by a run with a doubt. Its own record lists a doubt.", "r²SCAN+rVV10": 6.4, "RPBE": 2.34, "rev-vdW-DF2": 5.58}], "agreement": {"margin": 0.03, "all methods": {"on_each_member's_sign": {"agree": 3, "disagree": 0}, "on_each_pair's_order": {"agree": 3, "disagree": 0}}, "RPBE against r²SCAN+rVV10": {"on_each_member's_sign": {"agree": 3, "disagree": 0}, "on_each_pair's_order": {"agree": 3, "disagree": 0}, "mean_difference": -3.69, "mean_absolute_difference_as_percent_of_the_mean_size": 48.0, "mean_absolute_difference_in_changes_between_members_as_percent_of_their_mean_size": 34.9}, "rev-vdW-DF2 against r²SCAN+rVV10": {"on_each_member's_sign": {"agree": 3, "disagree": 0}, "on_each_pair's_order": {"agree": 3, "disagree": 0}, "mean_difference": -0.97, "mean_absolute_difference_as_percent_of_the_mean_size": 12.6, "mean_absolute_difference_in_changes_between_members_as_percent_of_their_mean_size": 12.0}}}]}